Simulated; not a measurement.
{"formula": "SrSO4", "space_group": "Pnma", "property": "spin–orbit splittings at the band edges", "method": {"name": "r²SCAN with spin–orbit coupling", "program": "dft", "known_error": "In our tests on 11 semiconductors with no atom heavier than tellurium, r²SCAN's split-off energies were typically 5% under the measured ones (in Carrier and Wei, arXiv:cond-mat/0403409), while its gaps are usually too narrow, and its spin splittings have had only one test against measurement (Sakano et al., arXiv:1205.3005)."}, "notes": ["The bands, and so the gap, were made self-consistent with spin–orbit coupling, with no atom moved.", "The crystal has an inversion, which with time reversal keeps every level twofold, so no band's spins are split.", "Coordinates of k are in the reciprocal axes of the conventional cell.", "The remaining notes are on the crystal's structure and ground state.", "The gap in r²SCAN is typically 20 to 30% too narrow, by our tests."], "values": {"r²SCAN_gap_without_the_coupling_eV": 6.98, "r²SCAN_gap_with_the_coupling_eV": 6.98, "valence_top_at": "near k = (0, 0, 0.31)", "conduction_bottom_at": "Γ", "valence_spin_splitting_meV": 0, "valence_spin_splitting_coefficient_α_eV_Å": 0, "conduction_spin_splitting_meV": 0, "conduction_spin_splitting_coefficient_α_eV_Å": 0}, "structure": {"cell": {"a": 8.361, "b": 5.353, "c": 6.884}, "sites": [["Sr", "4c", 0.1838, 0.25, 0.1572], ["S", "4c", 0.0629, 0.25, 0.6842], ["O", "4c", 0.1952, 0.25, 0.5421], ["O", "4c", 0.4057, 0.25, 0.9095], ["O", "8d", 0.0781, 0.0249, 0.8104]], "relaxed_in": "r²SCAN", "starting_structure": "a measured one from the Crystallography Open Database"}, "ground_state": {"method": "r²SCAN", "program": "dft", "energy_above_hull_meV_per_atom": 0, "magnetic_order": "none"}, "notes_on_the_results": {"notes": ["Without the coupling, neither edge is a threefold level that lies clear of the other bands, so no split-off energy is given."]}, "run_times": {"this_property": ["r²SCAN+SOC single point with band energies (24 atoms, 36 k-points, with a search for the band edges): 8.5 min on 16 vCPUs (Intel Xeon)."]}}